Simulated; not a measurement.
{"formula": "BaCuBr3", "space_group": "P2_1/c", "property": "orbital make-up of the electronic states", "method": {"name": "r²SCAN+rVV10, with Löwdin's projections of the states", "program": "our DFT code", "known_error": "In our tests on 61 crystals, our DFT code and VASP agreed within 0.05 eV on a centre and 1 point on a share nine times in ten, but another choice of orbitals often changes a share by 10 to 60% of itself, and typically moves a centre by 0.1 eV, or by 0.3 for an early metal's d and 0.7 for a metal's p."}, "notes": ["Our DFT code projects the states on free atoms' orbitals, made orthogonal by Löwdin's method, and our own script averages over energy, so counts and shares are approximate.", "A shell's centre is the mean energy of the middle 80% of its filled states, over all its element's atoms, and its marks are the means around their 10% and 90% points. Its count includes its share of the bonds, so a formally empty shell has one too.", "Energies are from the valence-band top, and states are counted down to −12 eV, or −17 for Ba 5p and Br 4p. A shell may have gaps between its marks, so its centre is a mean and needn't be a level. Weight in a distant band can pull a mark far out, and the centre too.", "The shares of the highest filled and the lowest empty state are means over any states that are degenerate with them. Those within 0.3 eV can differ, since a flatter band nearby can outweigh that state.", "The empty d shell of Ba is projected on for the shares, and not for the counts.", "The d shell of Ba is wide enough to take in part of the neighbours' states, so its weight in the filled states can be too high.", "These states are calculated without spin–orbit coupling, which would split Ba 5p and Br 4p.", "The remaining notes are on the crystal's structure and ground state.", "r²SCAN binds monovalent Cu in halides too weakly against divalent Cu and the metal, by 0.3 to 0.5 eV for each Cu atom in our tests against measurement. So it makes the real CuCl, CuBr and CuI unstable, and halides with less Cu too stable.", "r²SCAN+rVV10 puts Cu's and Ag's filled d levels too high, so such a compound's gap is typically 1 to 2 eV too narrow, and can close."], "caution": "Some of these results are doubtful; see the notes after them.", "values": {"filled_shells": {"Ba 5p": {"electrons_per_atom": 6.0, "centre_eV": -12.84, "lower_mark_eV": -13.1, "upper_mark_eV": -12.6}, "Cu 3d": {"electrons_per_atom": 9.8, "centre_eV": -0.95, "lower_mark_eV": -3.1, "upper_mark_eV": -0.2}, "Br 4p": {"electrons_per_atom": 5.7, "centre_eV": -3.1, "lower_mark_eV": -4.3, "upper_mark_eV": -1.2}}, "shares_within_0.3_eV_of_the_valence_band_top_percent": {"Cu 3d": 74, "Br 4p": 23, "Ba 5d": 1, "the rest": 1}, "shares_within_0.3_eV_of_the_conduction_band_bottom_percent": {"Br 4p": 16, "Ba 5d": 5, "Cu 3d": 3, "the rest": 76}, "shares_of_the_highest_filled_state_percent": {"Cu 3d": 72, "Br 4p": 26, "Ba 5d": 1, "the rest": 1}, "shares_of_the_lowest_empty_state_percent": {"Br 4p": 12, "Ba 5d": 3, "Cu 3d": 3, "the rest": 82}}, "structure": {"cell": {"a": 6.65, "b": 9.135, "c": 11.766, "beta": 124.46}, "sites": [["Ba", "4e", 0.1816, 0.1139, 0.2572], ["Cu", "4e", 0.0926, 0.6224, 0.0241], ["Br", "4e", 0.0922, 0.1642, 0.9512], ["Br", "4e", 0.3279, 0.6919, 0.9361], ["Br", "4e", 0.3085, 0.0303, 0.7233]], "relaxed_in": "r²SCAN+rVV10", "starting_structure": "a calculated one from the Alexandria database"}, "ground_state": {"method": "r²SCAN+rVV10", "program": "our DFT code", "energy_above_hull_meV_per_atom": 23, "magnetic_order": "none"}, "notes_on_the_results": {"notes": ["The highest energy at which Ba 5p holds most of the states is −12.50 eV, and the next band begins 7.35 eV above that.", "The rest of the states lies in shells that aren't named, such as most elements' outer s, or in no orbital, as between the atoms. At the conduction-band bottom it is so large that the named shells are a poor description. Most metals' empty p shells aren't projected on, so their neighbours' counts and shares take in part of that weight."]}, "run_times": {"this_property": ["Our DFT code, r²SCAN+rVV10 single point with density of states, 2 runs (20 atoms, 36 k-points, 324-point k-mesh for the density of states): 87 to 93 s each on 16 vCPUs (Intel Xeon).", "Of these, the runs added for the analysis of the shells (methods run: r²SCAN+rVV10) used 25 vCPU-minutes.", "Of these, the runs added for the analysis of the band edges (methods run: r²SCAN+rVV10) used 23 vCPU-minutes.", "A calculation may also rest on runs that weren't added for it."]}}